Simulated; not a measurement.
{"formula": "Zr3Ti2Al3", "space_group": "P6_3/mcm", "property": "orbital make-up of the electronic states", "method": {"name": "r²SCAN, with Löwdin's projections of the states", "program": "our DFT code", "known_error": "In our tests on 61 crystals, our DFT code and VASP agreed within 0.05 eV on a centre and 1 point on a share nine times in ten, but another choice of orbitals often changes a share by 10 to 60% of itself, and typically moves a centre by 0.1 eV, or by 0.3 for an early metal's d and 0.7 for a metal's p."}, "notes": ["Our DFT code projects the states on free atoms' orbitals, made orthogonal by Löwdin's method, and our own script averages over energy, so counts and shares are approximate.", "A shell's centre is the mean energy of the middle 80% of its filled states, over all its element's atoms, and its marks are the means around their 10% and 90% points. Its count includes its share of the bonds, so a formally empty shell has one too.", "Energies are from the Fermi level, and states are counted down to −17 eV. A shell may have gaps between its marks, so its centre is a mean and needn't be a level. Weight in a distant band can pull a mark far out, and the centre too.", "Densities of states are of both spins, and are converged to about 5%, except beside narrow peaks and in dips. Those at the Fermi level are averaged over about 0.1 eV, so beside a steep edge they take in its tail.", "The rest of the states lies in shells that aren't named, such as most elements' outer s, or in no orbital, as between the atoms. Most metals' empty p shells aren't projected on, so their neighbours' counts and shares take in part of that weight.", "The remaining notes are on the crystal's structure and ground state.", "r²SCAN can give a metal moments that are too large, or that the real one lacks, and can choose the wrong order."], "structure": {"cell": {"a": 8.091, "c": 5.424}, "sites": [["Zr", "6g", 0.2395, 0, 0.25], ["Ti", "4d", "1/3", "2/3", 0], ["Al", "6g", 0.595, 0, 0.25]], "relaxed_in": "r²SCAN", "starting_structure": "a calculated one, made by putting other elements into a structure from the Materials Project or the Crystallography Open Database and relaxing it with the learned potential PET-OMat"}, "values": {"filled_shells": {"Zr 4d": {"electrons_per_atom": 3.1, "centre_eV": -1.19, "lower_mark_eV": -3.6, "upper_mark_eV": -0.2}, "Ti 3d": {"electrons_per_atom": 2.8, "centre_eV": -1.05, "lower_mark_eV": -3.3, "upper_mark_eV": -0.2}, "Al 3p": {"electrons_per_atom": 2.5, "centre_eV": -1.81, "lower_mark_eV": -4.6, "upper_mark_eV": -0.4}}, "states_at_the_fermi_level_per_eV_per_atom": 0.97, "mean_states_per_eV_per_atom_in_ranges_from_the_fermi_level": {"−1.5 to 0 eV": 1.25, "−0.3 to 0 eV": 1.32, "0 to 0.3 eV": 0.53, "0 to 1.5 eV": 0.72}, "shares_at_the_fermi_level_percent": {"Zr 4d": 45, "Ti 3d": 29, "Al 3p": 19, "the rest": 7}, "states_at_the_fermi_level_per_eV_per_atom_of_its_element": {"Zr 4d": 1.17, "Ti 3d": 1.12, "Al 3p": 0.5}}, "ground_state": {"method": "r²SCAN", "program": "our DFT code", "energy_above_hull_meV_per_atom": 30, "magnetic_order": "antiferromagnetic"}, "notes_on_the_results": {"notes": ["Within 1.5 eV of the Fermi level the density of states, per eV and atom and averaged over about 0.1 eV, is highest (1.65) at −0.90 eV. It stays above half of that from −1.28 to +0.03 eV. Within 1.5 eV of the Fermi level it is lowest (0.37) at +0.25 eV."]}, "run_times": {"this_property": ["Our DFT code, r²SCAN single point with density of states (32 atoms, 105 k-points, 480-point k-mesh for the density of states, spin-polarised): 2.5 min on 16 vCPUs (AMD EPYC)."]}}